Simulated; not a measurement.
{"formula": "Ba2PbB6O12", "space_group": "R-3", "property": "effective masses", "method": {"name": "r²SCAN without spin–orbit coupling or phonons, as the bare bands' conductivity masses, averaged over each edge's carriers at 300 K", "program": "The DFT code and BoltzTraP2 26.3.1", "known_error": "Without spin–orbit coupling, masses in compounds of Tl, Pb, Bi, Po or At can be far off, and in our tests on two lead chalcogenides were about four times the measured ones or more."}, "notes": ["A carrier's mass is the harmonic mean over directions.", "The distance to the next band is the least at one k-point, among the states within 0.1 eV of the edge.", "Spin–orbit coupling on its heavy atoms can change the masses markedly.", "Coordinates of k are in the reciprocal axes of the conventional cell.", "The remaining notes are on the crystal's structure and ground state.", "The gap in r²SCAN is typically 20 to 30% too narrow, by our tests.", "With spin–orbit coupling a gap in r²SCAN is usually too narrow, so it needn't be nearer the real one than the gap without."], "values": {"electron_mass_mₑ": 1.4, "electron_masses_by_direction_mₑ": {"in the ab plane": 1.5, "along c": 1.3}, "electron_density_of_states_mass_mₑ": 3.6, "effective_density_of_conduction_states_at_300_K_per_cm3": 1.7e+20, "conduction_bottom_at": "zone-boundary point k = (0.5, 0, 0.5)", "distance_to_the_next_conduction_band_eV": 0.53, "hole_mass_mₑ": 2.7, "hole_masses_by_direction_mₑ": {"in the ab plane": 2.0, "along c": 7.5}, "hole_density_of_states_mass_mₑ": 2.5, "effective_density_of_valence_states_at_300_K_per_cm3": 9.8e+19, "valence_top_at": "zone-boundary point k = (0, 0, 1.5)", "distance_to_the_next_valence_band_eV": 1.05}, "structure": {"cell": {"a": 7.23, "c": 18.66}, "sites": [["Ba", "6c", 0, 0, 0.2033], ["Pb", "3a", 0, 0, 0], ["B", "18f", 0.0394, 0.2134, 0.5801], ["O", "18f", 0.0059, 0.2631, 0.9077], ["O", "18f", 0.0377, 0.2069, 0.4174]], "relaxed_in": "r²SCAN", "starting_structure": "a calculated one from the Materials Cloud three-dimensional crystals database, as copied in the data set Massive Atomic Diversity"}, "ground_state": {"method": "r²SCAN", "program": "dft", "energy_above_hull_meV_per_atom": 10, "magnetic_order": "none"}, "run_times": {"this_property": ["r²SCAN single point with band energies, 5 runs (21 atoms, 50 k-points): from 7 s (bands at 40 k-points) to 18 s (bands at 320 k-points) on 16 vCPUs (AMD EPYC), summing to 71 s.", "BoltzTraP2, band interpolation and Boltzmann transport (21 atoms, 2 bands, 541 irreducible k-points): 4 s on 4 vCPUs (AMD EPYC).", "Together these used 19 vCPU-minutes."]}}